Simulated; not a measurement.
{"formula": "Sc3AsTe3", "space_group": "P2_1/m", "property": "Seebeck coefficient against doping and temperature", "of": {"carriers": "holes"}, "method": {"name": "Boltzmann equation at a constant relaxation time, on HSE06's bands with spin–orbit coupling, as our own script fitted them to its levels and r²SCAN's", "program": "The DFT code and BoltzTraP2 26.3.1", "known_error": "In our tests on five undoped semimetals at 300 K, it had the wrong sign in two, and missed the measured coefficients by 8 to 79 μV/K, while it gave another, Fe₂VAl, a false gap of about 1 eV. In later tests with the DFT code on ScAs and WSi₂, whose bands overlap by over 1 eV, it had the right signs, and missed their small coefficients by up to 7 μV/K. Our only test on a doped crystal whose bands overlap by over 0.1 eV in r²SCAN was Cu₃SbSe₄, which is really a semiconductor, and there it missed measured coefficients by up to 370 μV/K."}, "notes": ["BoltzTraP2 interpolated the bands from 765 k-points that symmetry leaves distinct, and misses further points near the edges by about 10 meV.", "Each mass is that of one parabolic band with as many holes and the same conductivity or Seebeck coefficient. Those are of the holes alone, and count the undoped crystal's own among them.", "The values without an axis are for grains of all orientations side by side. In so low a symmetry the axes are the conductivity's principal ones, which are found anew at each doping and temperature.", "While one sign of carrier conducts, the coefficient depends on how the relaxation time changes with energy, and not on its length. The second set of values has scattering in proportion to the density of states, which in doped crystals missed measurements by more, nearly always falling short, and sometimes had the wrong sign. Among undoped semimetals it had the measured sign in CoSi, NbP, NbAs, TaAs and ScAs, but on r²SCAN's bands not in Fe₂VAl.", "Doping only moves the Fermi level in the static crystal's bands, which is crude at 10²¹ per cm³. Phonon drag and polarons are left out, and whether the crystal can be so doped or so heated isn't calculated."], "caution": "Some of these results are doubtful; see the notes after them.", "structure": {"cell": {"a": 8.151, "b": 4.015, "c": 11.389, "beta": 89.94}, "sites": [["Sc", "2e", 0.1092, 0.25, 0.1213], ["Sc", "2e", 0.1294, 0.25, 0.6298], ["Sc", "2e", 0.6458, 0.25, 0.1307], ["As", "2e", 0.1215, 0.25, 0.8785], ["Te", "2e", 0.1302, 0.25, 0.372], ["Te", "2e", 0.6208, 0.25, 0.3744], ["Te", "2e", 0.6254, 0.25, 0.8739]], "relaxed_in": "r²SCAN+rVV10", "starting_structure": "a calculated one from the Alexandria database"}, "values": {"seebeck_coefficient_microvolt_per_K": null}, "ground_state": {"method": "r²SCAN+rVV10", "program": "dft", "energy_above_hull_meV_per_atom": 48, "magnetic_order": "none"}, "notes_on_the_results": {"notes": ["The fit to HSE06's levels misses by more than our check allows. So the figures are only a guide, and aren't counted as this crystal's values.", "The bands are r²SCAN's, corrected by a fit to HSE06's own levels at 60 k-points. Near the edges the fit misses a point that is left out of it by about 49 meV, on average.", "The bands have an overlap of 0.57 eV, against an overlap of 0.42 eV in r²SCAN with spin–orbit coupling. A narrow gap or an overlap can change much with the method, and these results with it. HSE06 was made self-consistent on a thin k-mesh, which can widen a narrow gap by about 0.05 eV.", "Within 0.3 eV of their top, the valence bands have maxima at Γ (one valley), at a point near k = (0.19, 0.07, −0.03) (4 valleys, 0.25 eV lower), at a point near k = (0.12, 0.09, −0.03) (4 valleys, 0.28 eV lower) and at a point near k = (0.27, 0, 0) (2 valleys, 0.30 eV lower). Here k is in the reciprocal axes of the conventional cell. Near the conduction band's bottom the fit misses one of HSE06's own levels by 45 meV. Valleys with a barrier of under 15 meV between them count as one.", "If the real crystal has a gap, even HSE06 may leave it too narrow or closed, since the structure was relaxed without one, which can move the bonds that set it.", "The undoped crystal's own electrons and holes change the coefficient by 10 μV/K or more up to 10²⁰ per cm³ at 300 K, up to 10²⁰ at 600 K and up to 10²¹ at 900 K, and the second set's often at heavier doping and lower temperature too. Those values, of which some even have their sign reversed, hang on the overlap, and on giving electrons and holes the same relaxation time.", "The undoped values hang on the overlap, and the coefficient above all on the assumption that electrons and holes have the same relaxation time. At 300 and 600 K the two sets disagree even in its sign, so the bands alone don't settle it.", "The highest power factor is sought among the dopings of 10¹⁷ to 10²¹ per cm³ that give the coefficient the carriers' own sign, and leave the Fermi level within 0.5 eV of the overlap. At 300, 600 and 900 K its coefficient is under 100 μV/K in size, so the carriers' own conduction of heat would leave a poor thermoelectric."]}, "run_times": {"this_property": ["r²SCAN single point (14 atoms, 24 k-points): 6 s on 4 vCPUs (Intel Xeon 6975P-C).", "r²SCAN single point (14 atoms, 216 k-points): 18 s on 16 vCPUs (AMD EPYC).", "r²SCAN single point with band energies, 2 runs (14 atoms, 120 k-points): 12 s (bands at 10 k-points) and 19 s (bands at 154 k-points) on 16 vCPUs (AMD EPYC).", "r²SCAN+SOC single point with band energies, 18 runs (14 atoms, 144 k-points): from 41 s (bands at 6 k-points) to 83 s (bands at 65 k-points) on 16 vCPUs (AMD EPYC), summing to 21 min.", "Gaussian-process model of a hybrid's correction to the bands, 5 runs: 2 to 3 s each on 4 vCPUs (AMD EPYC), summing to 12 s.", "HSE06+SOC single point with band energies, 5 runs (14 atoms, 8 k-points, light settings): from 2.0 min (bands at 9 k-points) to 2.3 min (bands at 12 k-points) on 32 vCPUs (AMD EPYC), summing to 11 min.", "BoltzTraP2, band interpolation and Boltzmann transport (14 atoms, 12 bands, 765 irreducible k-points): 28 s on 4 vCPUs (AMD EPYC).", "BoltzTraP2, band interpolation and search for valleys (14 atoms, 12 bands, 765 irreducible k-points): 17 s on 4 vCPUs (AMD EPYC).", "Together these used 11 vCPU-hours."]}}